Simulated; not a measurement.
{"formula": "C12H14Cl2N2O2", "space_group": "C2/c", "property": "orbital make-up of the electronic states", "method": {"name": "r²SCAN+rVV10, with Löwdin's projections of the states", "program": "our DFT code", "known_error": "In our tests on 61 crystals, our DFT code and VASP agreed within 0.05 eV on a centre and 1 point on a share nine times in ten, but another choice of orbitals often changes a share by 10 to 60% of itself, and typically moves a centre by 0.1 eV, or by 0.3 for an early metal's d and 0.7 for a metal's p."}, "notes": ["Our DFT code projects the states on free atoms' orbitals, made orthogonal by Löwdin's method, and our own script averages over energy, so counts and shares are approximate.", "A shell's centre is the mean energy of the middle 80% of its filled states, over all its element's atoms, and its marks are the means around their 10% and 90% points. Its count includes its share of the bonds, so a formally empty shell has one too.", "Energies are from the valence-band top, and states are counted down to −12 eV. A shell may have gaps between its marks, so its centre is a mean and needn't be a level. Weight in a distant band can pull a mark far out, and the centre too.", "The shares of the highest filled and the lowest empty state are means over any states that are degenerate with them. Those within 0.3 eV can differ, since a flatter band nearby can outweigh that state.", "The rest of the states lies in shells that aren't named, such as most elements' outer s, or in no orbital, as between the atoms.", "The remaining notes are on the crystal's structure and ground state.", "In a crystal of molecules, the gap in r²SCAN+rVV10 was typically 35 to 45% narrower than by G₀W₀ in our tests."], "caution": "Some of these results are doubtful; see the notes after them.", "structure": {"cell": {"a": 20.245, "b": 7.052, "c": 9.313, "beta": 108.7}, "sites": [["C", "4e", 0, 0.11, 0.25], ["C", "4e", 0, 0.7179, 0.25], ["C", "8f", 0.0484, 0.1844, 0.8662], ["C", "8f", 0.0483, 0.0132, 0.3682], ["C", "8f", 0.0992, 0.1193, 0.4968], ["C", "8f", 0.2103, 0.4765, 0.8774], ["C", "8f", 0.2207, 0.0391, 0.6382], ["H", "4e", 0, 0.2638, 0.25], ["H", "4e", 0, 0.5645, 0.25], ["H", "8f", 0.0866, 0.2614, 0.956], ["H", "8f", 0.0927, 0.0812, 0.6052], ["H", "8f", 0.0904, 0.2721, 0.4817], ["H", "8f", 0.1819, 0.0563, 0.4086], ["H", "8f", 0.2053, 0.3233, 0.8604], ["H", "8f", 0.2048, 0.4849, 0.4861], ["O", "8f", 0.2123, 0.0506, 0.7635], ["N", "8f", 0.1708, 0.0746, 0.5071], ["Cl", "8f", 0.1397, 0.4192, 0.2303]], "relaxed_in": "r²SCAN+rVV10", "starting_structure": "a measured one from the Crystallography Open Database"}, "values": {"filled_shells": {"C 2p": {"electrons_per_atom": 2.7, "centre_eV": -4.8, "lower_mark_eV": -8.7, "upper_mark_eV": -1.0}, "H 1s": {"electrons_per_atom": 0.7, "centre_eV": -5.72, "lower_mark_eV": -10.2, "upper_mark_eV": -2.2}, "O 2p": {"electrons_per_atom": 4.7, "centre_eV": -2.89, "lower_mark_eV": -6.9, "upper_mark_eV": -0.6}, "N 2p": {"electrons_per_atom": 3.7, "centre_eV": -5.17, "lower_mark_eV": -9.5, "upper_mark_eV": -0.7}, "Cl 3p": {"electrons_per_atom": 5.1, "centre_eV": -2.54, "lower_mark_eV": -5.6, "upper_mark_eV": -1.4}}, "shares_within_0.3_eV_of_the_valence_band_top_percent": {"C 2p": 66, "O 2p": 15, "N 2p": 13, "H 1s": 4, "Cl 3p": 2, "the rest": 1}, "shares_within_0.3_eV_of_the_conduction_band_bottom_percent": {"C 2p": 75, "Cl 3p": 4, "H 1s": 4, "O 2p": 3, "N 2p": 3, "the rest": 12}, "shares_of_the_highest_filled_state_percent": {"C 2p": 70, "N 2p": 15, "O 2p": 10, "H 1s": 4, "Cl 3p": 1, "the rest": 1}, "shares_of_the_lowest_empty_state_percent": {"C 2p": 71, "Cl 3p": 5, "O 2p": 5, "H 1s": 4, "N 2p": 3, "the rest": 12}}, "ground_state": {"method": "r²SCAN+rVV10", "program": "our DFT code", "energy_above_hull_meV_per_atom": 236, "magnetic_order": "none"}, "notes_on_the_results": {"notes": ["What a shell has below the lowest energy that is counted, as in the 2s bands of N, O and F, is left out, so its count can be short. That limit may run through a band here, so the marks and centres of H 1s may depend on it.", "The remaining notes are on the crystal's structure and ground state.", "Its volume ends 8% smaller than in the measured structure from which it began. The calculation leaves out thermal and zero-point expansion."]}, "run_times": {"this_property": ["Our DFT code, r²SCAN+rVV10 single point with density of states (64 atoms, 48 k-points, 567-point k-mesh for the density of states): 2.0 min on 16 vCPUs (AMD EPYC)."]}}